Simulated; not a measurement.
{"formula": "LaCe2O4I", "space_group": "P4/mmm", "property": "electric field gradients and quadrupole couplings", "method": {"name": "r²SCAN+U (U = 1 eV on Ce)", "program": "dft", "known_error": "In our tests on 74 crystals, none a known magnet or with a U, 83 quadrupole couplings lay typically 10% from the measured ones, but small ones can be far off, and in four salts with nearly degenerate d orbitals Fe's Mössbauer splittings were mostly 1.6 to 3 times too large."}, "notes": ["The gradients are for atoms at rest. Vzz is the tensor's principal value of largest size. A coupling is the size of eQVzz/h, for the isotope's tabulated quadrupole moment Q (Stone, IAEA, INDC(NDS)-0833, 2021).", "Spin–orbit coupling is left out, which can move the gradients at and beside Ce and I. In our tests it moved some heavy elements' by next to nothing, and Bi's in Bi₂Se₃ by over half.", "The gradients are those of the magnetic state, whose order, uneven filling of the orbitals or slight distortion can give a site a gradient or an asymmetry that the structure's symmetry forbids. Where it makes a site's atoms differ, the largest is given. An NQR line leaves out the hyperfine field of that order, which would split it.", "The remaining notes are on the crystal's structure and ground state.", "In our tests on UO₂, CeO₂ and CeF₃, the gap in r²SCAN+U was about 1 to 3 eV too narrow (against the measured gaps in Chen and Kaltsoyannis, J. Phys. Chem. C 126, 11426, 2022; Lukens et al., Chemical Science, 2023; and Itoh et al., Journal of Luminescence, 2009).", "r²SCAN+U can choose the wrong magnetic order, or give one to a crystal that really has none."], "caution": "The crystal's structure or ground state is in some doubt; see the notes after the results.", "structure": {"cell": {"a": 4.121, "c": 9.766}, "sites": [["La", "1a", 0, 0, 0], ["Ce", "2h", 0.5, 0.5, 0.2526], ["O", "4i", 0, 0.5, 0.1516], ["I", "1b", 0, 0, 0.5]], "relaxed_in": "r²SCAN+U (U = 1 eV on Ce)", "starting_structure": "a calculated one from the Alexandria database"}, "values": {"sites": {"La": {"Vzz_1e21_V_per_m2": -1.4, "asymmetry": 0.0, "isotope": "139La", "quadrupole_coupling_size_MHz": 6.97, "highest_NQR_line_MHz": 1.49}, "Ce": {"Vzz_1e21_V_per_m2": null}, "O": {"Vzz_1e21_V_per_m2": -1.15, "asymmetry": 0.06, "isotope": "17O", "quadrupole_coupling_size_MHz": 0.712, "highest_NQR_line_MHz": 0.213}, "I": {"Vzz_1e21_V_per_m2": -2.11, "asymmetry": 0.0, "Vzz_axis": "along c", "isotope": "127I", "quadrupole_coupling_size_MHz": 35.2, "highest_NQR_line_MHz": 10.6}}}, "ground_state": {"method": "r²SCAN+U", "program": "dft", "energy_above_hull_meV_per_atom": 27, "magnetic_order": "ferromagnetic", "kind_of_order_is_decided_in_this_method": false}, "notes_on_the_results": {"notes": ["In 10²¹ V/m², Vzz comes out as +22.6 (asymmetry 0.00) at Ce. That isn't given as a value, since the f shell may be partly filled, and this calculation can't be relied on for which of its orbitals are filled.", "By Löwdin's projections, I's p orbital along the axis of Vzz holds 1.79 electrons, and the two across it 1.81 each on average. These counts move charge from anions to cations, so they compare only between sites with like neighbours, and to about 0.03 electron. In our tests an imbalance of under 0.2 electron followed the gradient poorly.", "The remaining notes are on the crystal's structure and ground state.", "The magnetic order is undecided, since the lowest states are too close to rank with confidence.", "The electrons with a U may settle in several states, and this is the lowest that a search found in this cell."]}, "run_times": {"this_property": ["r²SCAN+U single point with electric field gradients (8 atoms, 256 k-points, spin-polarised): 92 s on 4 vCPUs (Intel Xeon).", "r²SCAN+U single point (8 atoms, 256 k-points, spin-polarised): 94 s on 4 vCPUs (Intel Xeon).", "Together these used 12 vCPU-minutes."]}}